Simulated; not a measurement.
{"formula": "Sr2GeO4", "space_group": "P2_1/m", "property": "orbital make-up of the electronic states", "method": {"name": "r²SCAN, with Löwdin's projections of the states", "program": "our DFT code", "known_error": "In our tests on 61 crystals, our DFT code and VASP agreed within 0.05 eV on a centre and 1 point on a share nine times in ten, but another choice of orbitals often changes a share by 10 to 60% of itself, and typically moves a centre by 0.1 eV, or by 0.3 for an early metal's d and 0.7 for a metal's p."}, "notes": ["Our DFT code projects the states on free atoms' orbitals, made orthogonal by Löwdin's method, and our own script averages over energy, so counts and shares are approximate.", "A shell's centre is the mean energy of the middle 80% of its filled states, over all its element's atoms, and its marks are the means around their 10% and 90% points. Its count includes its share of the bonds, so a formally empty shell has one too.", "What a shell has below the lowest energy that is counted, as in the 2s bands of N, O and F, is left out, so its count can be short.", "Energies are from the valence-band top, and states are counted down to −12 eV, or −17 for Ge 4s. A shell may have gaps between its marks, so its centre is a mean and needn't be a level. Weight in a distant band can pull a mark far out, and the centre too.", "The shares of the highest filled and the lowest empty state are means over any states that are degenerate with them. Those within 0.3 eV can differ, since a flatter band nearby can outweigh that state.", "The empty d shell of Sr is projected on for the shares, and not for the counts.", "The d shell of Sr is wide enough to take in part of the neighbours' states, so its weight in the filled states can be too high.", "The remaining notes are on the crystal's structure and ground state.", "The gap in r²SCAN is typically 20 to 30% too narrow, by our tests."], "caution": "Some of these results are doubtful; see the notes after them.", "values": {"filled_shells": {"Ge 4s": {"electrons_per_atom": 0.5, "centre_eV": -5.97, "lower_mark_eV": -7.3, "upper_mark_eV": -5.9}, "Ge 4p": {"electrons_per_atom": 1.0, "centre_eV": -3.18, "lower_mark_eV": -3.5, "upper_mark_eV": -2.7}, "O 2p": {"electrons_per_atom": 5.2, "centre_eV": -1.53, "lower_mark_eV": -3.9, "upper_mark_eV": -0.5}}, "shares_within_0.3_eV_of_the_valence_band_top_percent": {"O 2p": 96, "Sr 4d": 2, "the rest": 2}, "shares_within_0.3_eV_of_the_conduction_band_bottom_percent": {"O 2p": 10, "Ge 4s": 7, "Sr 4d": 5, "Ge 4p": 1, "the rest": 78}, "shares_of_the_highest_filled_state_percent": {"O 2p": 98, "the rest": 1}, "shares_of_the_lowest_empty_state_percent": {"O 2p": 8, "Ge 4s": 6, "Sr 4d": 3, "Ge 4p": 1, "the rest": 82}}, "structure": {"cell": {"a": 5.731, "b": 5.858, "c": 6.951, "beta": 109.32}, "sites": [["Sr", "2e", 0.1838, 0.25, 0.0312], ["Sr", "2e", 0.2893, 0.25, 0.5703], ["Ge", "2e", 0.7483, 0.25, 0.2015], ["O", "2e", 0.5494, 0.25, 0.3467], ["O", "2e", 0.5825, 0.25, 0.938], ["O", "4f", 0.0442, 0.5176, 0.7417]], "relaxed_in": "r²SCAN", "starting_structure": "a calculated one from the Open Quantum Materials Database"}, "ground_state": {"method": "r²SCAN", "program": "our DFT code", "energy_above_hull_meV_per_atom": 71, "magnetic_order": "none"}, "notes_on_the_results": {"notes": ["The rest of the states lies in shells that aren't named, such as most elements' outer s, or in no orbital, as between the atoms. At the conduction-band bottom it is so large that the named shells are a poor description. Most metals' empty p shells aren't projected on, so their neighbours' counts and shares take in part of that weight.", "The remaining notes are on the crystal's structure and ground state.", "The crystal lies 71 meV per atom above another structure of this formula, one from the Materials Project in space group Pna2_1."]}, "run_times": {"this_property": ["Our DFT code, r²SCAN single point with density of states, 2 runs (14 atoms, 100 k-points, 900-point k-mesh for the density of states): 21 to 28 s each on 16 vCPUs (AMD EPYC).", "Of these, the runs added for the analysis of the shells (methods run: r²SCAN) used 5.6 vCPU-minutes.", "Of these, the runs added for the analysis of the band edges (methods run: r²SCAN) used 7.5 vCPU-minutes.", "A calculation may also rest on runs that weren't added for it."]}}